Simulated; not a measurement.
{"formula": "TlTaCl6", "space_group": "C2/c", "property": "band gap", "method": {"name": "HSE06, without phonons or spin–orbit coupling, but for the values that name the coupling", "program": "dft", "known_error": "We have no test on such crystals, and in our tests on other compounds of early transition metals HSE06 was usually wider than the measured gap, mostly an edge of absorption, by 0.4 to 1.0 eV."}, "notes": ["HSE06's band edges were sought on its k-mesh, at points where the ground state's bands lie at or near their edges, and where its own levels pointed to a narrower gap. So a place that symmetry doesn't fix is usually taken from those bands, and is only rough.", "The change that spin–orbit coupling makes to the gap is from HSE06 made self-consistent with it.", "In our tests on five halides of Tl or Pb, HSE06's gap with the coupling was 0.4 to 1.0 eV narrower than the measured one.", "Coordinates of k are in the reciprocal axes of the conventional cell."], "structure": {"cell": {"a": 11.708, "b": 6.103, "c": 11.786, "beta": 101.19}, "sites": [["Tl", "4e", 0, 0.0849, 0.25], ["Ta", "4c", 0.25, 0.25, 0], ["Cl", "8f", 0.0768, 0.4017, 0.8936], ["Cl", "8f", 0.1454, 0.0654, 0.5332], ["Cl", "8f", 0.2121, 0.4091, 0.171]], "relaxed_in": "r²SCAN+rVV10", "starting_structure": "a calculated one from the Materials Project"}, "values": {"band_gap_eV": 3.79, "gap_type": "indirect, but nearly direct", "valence_top_at": "near k = (0.28, 0.34, −0.36)", "conduction_bottom_at": "Γ", "least_direct_gap_eV": 3.81, "least_direct_gap_at": "Γ", "band_gap_with_spin_orbit_eV": 3.73, "gap_type_with_spin_orbit": "direct, or nearly so", "least_direct_gap_with_spin_orbit_eV": 3.73}, "ground_state": {"method": "r²SCAN+rVV10", "program": "dft", "energy_above_hull_meV_per_atom": 0, "band_gap_eV": 2.96, "band_gap_with_spin_orbit_eV": 2.9, "magnetic_order": "none"}, "run_times": {"this_property": ["HSE06 single point with band energies, 2 runs (16 atoms): 9 s (15 k-points, bands at 1 k-point) and 29 s (24 k-points, bands at 5 k-points) on 16 vCPUs.", "HSE06+SOC single point with band energies (16 atoms, 15 k-points, bands at 1 k-point): 73 s on 32 vCPUs (Intel Xeon).", "Together these used 49 vCPU-minutes."]}}